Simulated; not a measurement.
{"formula": "Rh2PdZn4", "space_group": "I4/mmm", "property": "plasma frequency and Fermi velocity", "method": {"name": "r²SCAN", "program": "The DFT code and BoltzTraP2 26.3.1", "known_error": "In our tests on 28 metals, its plasma frequencies missed the measured ones by 13% in the median and were mostly too high, most of all in the magnets Fe and FeSn, at 1.7 and 2.6 times the measured."}, "notes": ["BoltzTraP2 interpolated the bands from 180 irreducible k-points. The sums over the Fermi surface are at 300 K, without spin–orbit coupling. The plasma frequency is Drude's, unscreened. All electrons are taken to have one mean free path λ, which isn't calculated. Correlations that make electrons heavier are left out."], "structure": {"cell": {"a": 5.895, "c": 5.985}, "sites": [["Rh", "4c", 0, 0.5, 0], ["Pd", "2a", 0, 0, 0], ["Zn", "8f", 0.25, 0.25, 0.25]], "relaxed_in": "r²SCAN", "starting_structure": "a calculated one from the Alexandria database"}, "values": {"plasma_frequency_eV": 4.26, "rms_fermi_velocity_1e5_m_per_s": 8.3, "resistivity_times_mean_free_path_1e-16_ohm_m2": 22.8, "lowest_plasma_frequency_eV": 3.64, "highest_plasma_frequency_eV": 4.53, "resistivity_times_mean_free_path_along_best_axis_1e-16_ohm_m2": 20.4, "resistivity_times_mean_free_path_along_worst_axis_1e-16_ohm_m2": 29.9}, "ground_state": {"method": "r²SCAN", "program": "dft", "energy_above_hull_meV_per_atom": 32, "magnetic_order": "none"}, "notes_on_the_results": {"notes": ["The plasma frequency is 4.53 eV in the ab plane and 3.64 along c, with a root mean square of 4.26. On their own k-mesh, these sums have 0.15 states per eV and atom at the Fermi level.", "The resistivity times λ is 20.4 × 10⁻¹⁶ Ω m² in the ab plane and 29.9 along c, with a harmonic mean of 22.8."]}, "run_times": {"this_property": ["r²SCAN single point with band energies, 2 runs (7 atoms, 8×8×8 k-mesh): 11 s (bands at 75 k-points) and 17 s (bands at 180 k-points) on 4 vCPUs (AMD EPYC).", "r²SCAN single point with band energies (7 atoms, 8×8×8 k-mesh, bands at 320 k-points): 12 s on 16 vCPUs (AMD EPYC).", "BoltzTraP2, band interpolation and Boltzmann transport, 2 runs (7 atoms, 6 bands): 8 s (75 irreducible k-points) and 10 s (180 irreducible k-points) on 4 vCPUs (AMD EPYC).", "Together these used 6.3 vCPU-minutes."]}}